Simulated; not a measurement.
{"material": "amorphous Ba₀.₇Hf₀.₃O₀.₇₉N₀.₃₄ on 4H-SiC", "family": "amorphous insulators on GaN and silicon carbide", "design": {"channel": "4H-SiC", "host": "Ba", "guest": "Hf", "share": 0.3, "nitrogen": 0.3}, "what": "one cell of amorphous Ba₀.₇Hf₀.₃O₀.₇₉N₀.₃₄", "formula": "Ba30Hf13N14O35", "method": "Quenched from the melt with the learned potential PET-MAD, which also gave the vibrations, and relaxed with its cell in r²SCAN (our DFT code). The gap with vibrations is from one snapshot, so its difference from the gap at rest is noisy. A gap is at Γ. It passes over one filled level for every 20 anions, and up to as many empty ones that are spread over fewer than ten atoms. The optical permittivity is from r²SCAN in VASP.", "check_against_measurements": {"summary": "Barriers for holes were compared with 18 photoemission values from three groups, mostly of simple oxides on GaN. A change of insulator within one group's values was 0.63 eV off, against 1.03 eV for predicting no change, but among the metal oxides alone it was hardly better than predicting no change. Barriers for electrons failed the same check (1.6 eV off, no better than no change), and oxynitrides, the interface's own dipole and the other properties are unchecked.", "properties": {"barrier for holes": {"bar": "missed, with an error in a change of 0.63 eV, where 0.5 was allowed and predicting no change gives 1.03", "least_change_taken_as_resolved": "0.65 eV"}}, "failed": {"barrier for electrons": "an error in a change of 1.63 eV, against a bar of 0.50 and 1.60 for predicting no change"}}, "known_limit": "Against 12 measured cases on GaN and SiC, ten of this method's conduction edges were within about 0.8 eV, as often high as low. MgO's was about 3 eV too low, and that of an oxide of Al and Ti 1.5 eV too high. So a change in the barrier for electrons between insulators was no better than predicting none.", "caveats": ["By our own rule, a cell is partly crystallised if its cations' strongest Bragg peak is over half a perfect crystal's. Glassy ones have 0.15 to 0.4 of it, and some lie between.", "The hybrid's gaps of these glasses can miss those of real films by about 2 eV either way. Silica's is 9.9 eV against a measured 8.9 (Afanas'ev and Stesmans, 2000), and MgO's barriers on GaN are 2.3 eV for holes and 0.1 for electrons, against a measured 1.2 and 2.8 (Supardan and colleagues, 2019)."], "quench_ps": 13.8, "partly_crystallised": false, "gap_ev": {"r2scan": 2.444, "hse06": 3.144, "dielectric_dependent_pbe0": 3.796, "dielectric_dependent_pbe0_with_vibrations": 3.426}, "cations": {"Ba": {"anions_around": 5.367, "median_bond_angstrom": 2.726}, "Hf": {"anions_around": 4.538, "median_bond_angstrom": 2.035}}, "largest_force_left_ev_angstrom": 0.087, "structure_from_learned_potential": {"lattice_angstrom": [[12.832, 0.0, 0.0], [0.0, 12.832, 0.0], [0.0, 0.0, 12.832]], "sites_fractional": [["N", 0.7264, 0.1118, 0.4615], ["Ba", 0.7334, 0.6251, 0.662], ["O", 0.4712, 0.7415, 0.1883], ["O", 0.2996, 0.2186, 0.3615], ["O", 0.3622, 0.0539, 0.5405], ["Hf", 0.6116, 0.4874, 0.4503], ["O", 0.1715, 0.8726, 0.8516], ["Ba", 0.9549, 0.3135, 0.1481], ["Ba", 0.3478, 0.5253, 0.6326], ["Ba", 0.9385, 0.7908, 0.3918], ["N", 0.255, 0.9745, 0.3163], ["N", 0.6401, 0.29, 0.005], ["Hf", 0.1662, 0.6511, 0.4553], ["Ba", 0.662, 0.2775, 0.7277], ["Hf", 0.2329, 0.7631, 0.7496], ["N", 0.4964, 0.0757, 0.3323], ["O", 0.7096, 0.4574, 0.7645], ["Ba", 0.1866, 0.9117, 0.5122], ["O", 0.5256, 0.4402, 0.3272], ["Ba", 0.6775, 0.4154, 0.196], ["Hf", 0.3917, 0.0404, 0.6983], ["Hf", 0.6891, 0.1542, 0.0593], ["O", 0.9147, 0.5798, 0.7131], ["N", 0.6785, 0.1678, 0.2143], ["O", 0.5044, 0.1577, 0.6882], ["Ba", 0.477, 0.94, 0.1672], ["N", 0.0433, 0.0787, 0.8661], ["O", 0.0658, 0.9371, 0.1766], ["Ba", 0.8597, 0.9418, 0.1525], ["O", 0.2586, 0.5288, 0.4278], ["Ba", 0.6595, 0.0047, 0.6258], ["Ba", 0.0809, 0.0894, 0.3173], ["Ba", 0.3487, 0.7339, 0.0196], ["N", 0.2084, 0.7034, 0.6012], ["O", 0.6946, 0.9222, 0.2752], ["N", 0.679, 0.3586, 0.5238], ["Ba", 0.0591, 0.5959, 0.1852], ["Hf", 0.0571, 0.6018, 0.6574], ["Ba", 0.0364, 0.7968, 0.9613], ["O", 0.1227, 0.0658, 0.6417], ["O", 0.0969, 0.1976, 0.1587], ["Ba", 0.4747, 0.2482, 0.2182], ["O", 0.0548, 0.4145, 0.2985], ["N", 0.1615, 0.7535, 0.3377], ["Ba", 0.4862, 0.7725, 0.6581], ["O", 0.8134, 0.3337, 0.3094], ["Ba", 0.1906, 0.2634, 0.7146], ["O", 0.724, 0.5694, 0.3859], ["O", 0.9123, 0.3, 0.8669], ["O", 0.3594, 0.697, 0.7996], ["O", 0.1129, 0.6699, 0.8003], ["Ba", 0.9075, 0.4817, 0.4093], ["Ba", 0.4083, 0.619, 0.3345], ["N", 0.0187, 0.6267, 0.4984], ["O", 0.8359, 0.1094, 0.0135], ["O", 0.505, 0.9494, 0.7459], ["N", 0.0992, 0.4526, 0.6647], ["Ba", 0.6828, 0.9174, 0.8731], ["Hf", 0.6547, 0.063, 0.3277], ["N", 0.8716, 0.7323, 0.201], ["O", 0.2891, 0.9065, 0.689], ["Ba", 0.4579, 0.1868, 0.9233], ["Hf", 0.1638, 0.0148, 0.7821], ["Hf", 0.1919, 0.8568, 0.2124], ["N", 0.2936, 0.1007, 0.8099], ["Ba", 0.9021, 0.3848, 0.6818], ["Hf", 0.3503, 0.0747, 0.3859], ["O", 0.299, 0.9046, 0.1004], ["Ba", 0.1645, 0.363, 0.46], ["N", 0.5208, 0.5888, 0.5265], ["Ba", 0.4675, 0.2545, 0.5168], ["Ba", 0.7589, 0.4454, 0.9384], ["Hf", 0.8214, 0.6839, 0.0655], ["O", 0.6769, 0.8128, 0.6976], ["Ba", 0.6614, 0.7218, 0.2667], ["O", 0.7038, 0.5879, 0.0924], ["O", 0.5872, 0.0494, 0.0068], ["O", 0.9127, 0.2676, 0.5163], ["O", 0.3218, 0.3372, 0.6033], ["O", 0.172, 0.7321, 0.1003], ["Ba", 0.0558, 0.491, 0.8955], ["O", 0.8005, 0.0978, 0.767], ["O", 0.9361, 0.606, 0.0009], ["O", 0.0999, 0.4344, 0.0663], ["Ba", 0.2237, 0.3431, 0.1742], ["Ba", 0.1982, 0.0775, 0.0408], ["Ba", 0.9342, 0.0752, 0.5878], ["O", 0.8063, 0.8219, 0.9935], ["Hf", 0.9029, 0.1457, 0.8773], ["O", 0.3492, 0.21, 0.0785], ["O", 0.9946, 0.9626, 0.449], ["Hf", 0.7759, 0.2617, 0.442]]}, "structure_after_r2scan": {"lattice_angstrom": [[13.147, 0.531, -0.885], [0.531, 12.096, 0.362], [-0.885, 0.362, 12.037]], "sites_fractional": [["N", 0.6993, 0.1014, 0.501], ["Ba", 0.7319, 0.6288, 0.6366], ["O", 0.5281, 0.7756, 0.1222], ["O", 0.3578, 0.2089, 0.3427], ["O", 0.3553, 0.0323, 0.5414], ["Hf", 0.5684, 0.5103, 0.4161], ["O", 0.1405, 0.9062, 0.7279], ["Ba", 0.9259, 0.3601, 0.1416], ["Ba", 0.418, 0.5468, 0.6702], ["Ba", 0.9322, 0.764, 0.4049], ["N", 0.234, 0.9893, 0.2991], ["N", 0.6295, 0.3178, 0.0396], ["Hf", 0.2191, 0.6104, 0.4521], ["Ba", 0.6853, 0.2324, 0.6742], ["Hf", 0.2362, 0.755, 0.746], ["N", 0.4969, 0.9534, 0.3579], ["O", 0.7526, 0.4287, 0.7052], ["Ba", 0.1864, 0.905, 0.4964], ["O", 0.4898, 0.5354, 0.2622], ["Ba", 0.6469, 0.4931, 0.1558], ["Hf", 0.3972, 0.0174, 0.7367], ["Hf", 0.7119, 0.1942, 0.1308], ["O", 0.9195, 0.6395, 0.5875], ["N", 0.6339, 0.154, 0.2662], ["O", 0.518, 0.1049, 0.7098], ["Ba", 0.4931, 0.978, 0.1029], ["N", 0.0584, 0.0992, 0.8629], ["O", 0.0453, 0.9574, 0.1212], ["Ba", 0.8507, 0.9395, 0.1527], ["O", 0.308, 0.4669, 0.487], ["Ba", 0.5092, 0.838, 0.58], ["Ba", 0.0452, 0.1081, 0.2742], ["Ba", 0.2974, 0.6449, 0.0547], ["N", 0.2206, 0.6811, 0.6012], ["O", 0.7541, 0.9071, 0.3477], ["N", 0.5874, 0.3419, 0.4519], ["Ba", 0.062, 0.5996, 0.2021], ["Hf", 0.0708, 0.5942, 0.6294], ["Ba", 0.0221, 0.8606, 0.9109], ["O", 0.0683, 0.1536, 0.6007], ["O", 0.0715, 0.2087, 0.0819], ["Ba", 0.4691, 0.3028, 0.2125], ["O", 0.0552, 0.3427, 0.3082], ["N", 0.2058, 0.7308, 0.3189], ["Ba", 0.5161, 0.7506, 0.9027], ["O", 0.771, 0.3167, 0.2597], ["Ba", 0.2645, 0.3335, 0.8332], ["O", 0.7062, 0.5484, 0.3878], ["O", 0.9294, 0.3278, 0.9142], ["O", 0.3385, 0.657, 0.8525], ["O", 0.1067, 0.6804, 0.781], ["Ba", 0.8878, 0.4579, 0.4178], ["Ba", 0.4161, 0.7531, 0.2962], ["N", 0.0795, 0.5638, 0.4555], ["O", 0.8649, 0.1616, 0.0983], ["O", 0.4793, 0.9673, 0.8872], ["N", 0.0926, 0.4384, 0.694], ["Ba", 0.6885, 0.9693, 0.8491], ["Hf", 0.6409, 0.0184, 0.3729], ["N", 0.8472, 0.6918, 0.2011], ["O", 0.3566, 0.8561, 0.7124], ["Ba", 0.5028, 0.208, 0.9077], ["Hf", 0.1392, 0.0707, 0.738], ["Hf", 0.1745, 0.8597, 0.1902], ["N", 0.2828, 0.1191, 0.781], ["Ba", 0.9402, 0.3111, 0.7007], ["Hf", 0.3625, 0.0474, 0.3773], ["O", 0.293, 0.8648, 0.1077], ["Ba", 0.1516, 0.3368, 0.5075], ["N", 0.5261, 0.6317, 0.513], ["Ba", 0.4308, 0.2628, 0.5491], ["Ba", 0.7462, 0.4288, 0.9018], ["Hf", 0.8163, 0.6814, 0.0363], ["O", 0.636, 0.7898, 0.7441], ["Ba", 0.6722, 0.7395, 0.2771], ["O", 0.6848, 0.6175, 0.9916], ["O", 0.6684, 0.0575, 0.0503], ["O", 0.8386, 0.2706, 0.5044], ["O", 0.4231, 0.354, 0.7459], ["O", 0.1206, 0.7428, 0.0737], ["Ba", 0.0542, 0.5123, 0.9052], ["O", 0.8261, 0.1327, 0.8399], ["O", 0.911, 0.5551, 0.0128], ["O", 0.1847, 0.4885, 0.0766], ["Ba", 0.2091, 0.3127, 0.1904], ["Ba", 0.2243, 0.08, 0.0242], ["Ba", 0.9015, 0.0504, 0.5444], ["O", 0.8382, 0.831, 0.9701], ["Hf", 0.9487, 0.1683, 0.9555], ["O", 0.3557, 0.2289, 0.043], ["O", 0.9975, 0.9514, 0.4086], ["Hf", 0.7068, 0.2506, 0.4011]]}, "run_times": ["r²SCAN and HSE06 on the channel's crystal in our DFT code (8 atoms): 8 s on 16 vCPUs (Intel Xeon).", "melt, quench and vibrations of the glass with PET-MAD, 6 runs (92 atoms): 1,014 to 1,491 s each on 4 vCPUs (AMD EPYC, Intel Xeon).", "r²SCAN relaxation of the glass in our DFT code, 6 runs (92 atoms): 369 to 1,462 s each on 16 vCPUs (Intel Xeon).", "levels of the glass in our DFT code, once with HSE06 and twice with dielectric-dependent PBE0, 6 runs (92 atoms): 585 to 934 s each on 16 vCPUs (Intel Xeon).", "melt and quench of the insulator on the channel with PET-MAD, 10 runs (270 atoms): 1,152 to 1,790 s each on 16 vCPUs (AMD EPYC, Intel Xeon).", "r²SCAN relaxation of the stack in our DFT code, 10 runs (366 atoms): 453 to 1,149 s each on 16 vCPUs (Intel Xeon)."]}